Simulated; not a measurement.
{"formula": "BaAgBiTe3", "space_group": "P2_1/m", "property": "Seebeck coefficient against doping and temperature", "of": {"carriers": "holes"}, "method": {"name": "Boltzmann equation at a constant relaxation time, on r²SCAN's bands with spin–orbit coupling and without rVV10", "program": "The DFT code and BoltzTraP2 26.3.1", "known_error": "In our tests on 18 doped crystals with gaps under 1 eV in r²SCAN, it missed 76 measured coefficients by 24 μV/K in the median, and nine in ten by under 100. Our checks add no k-points between the lines that a note describes, so a value can occasionally be off by several times what they show, above all where many bands cross near an edge, as in a supercell."}, "notes": ["The undoped values hang on the gap, and the coefficient above all on the assumption that electrons and holes have the same relaxation time.", "Each mass is that of one parabolic band with as many holes and the same conductivity or Seebeck coefficient. Those are of the holes alone, and count the undoped crystal's own among them.", "While one sign of carrier conducts, the coefficient depends on how the relaxation time changes with energy, and not on its length. The second set of values has scattering in proportion to the density of states, which in doped crystals missed measurements by more, nearly always falling short, and sometimes had the wrong sign.", "The highest power factor is sought among the dopings of 10¹⁷ to 10²¹ per cm³ that give the coefficient the carriers' own sign, and leave the Fermi level within 0.5 eV of the gap.", "Doping only moves the Fermi level in the static crystal's bands, which is crude at 10²¹ per cm³. Phonon drag and polarons are left out, and whether the crystal can be so doped or so heated isn't calculated.", "The remaining notes are on the crystal's structure and ground state.", "The ground state's two gaps alone don't show whether spin–orbit coupling has inverted the bands.", "r²SCAN+rVV10 puts Cu's and Ag's filled d levels too high, so such a compound's gap is typically 0.6 to 1.1 eV too narrow, and can close.", "With spin–orbit coupling a gap in r²SCAN+rVV10 is usually too narrow, unless the bands are inverted, so it needn't be nearer the real one than the gap without."], "caution": "Some of these results are doubtful; see the notes after them.", "structure": {"cell": {"a": 9.26, "b": 4.551, "c": 10.009, "beta": 103.71}, "sites": [["Ag", "2e", 0.073, 0.25, 0.0804], ["Ba", "2e", 0.1878, 0.25, 0.7546], ["Bi", "2e", 0.6715, 0.25, 0.6504], ["Te", "2e", 0.1045, 0.25, 0.3783], ["Te", "2e", 0.559, 0.25, 0.3337], ["Te", "2e", 0.7554, 0.25, 0.9745]], "relaxed_in": "r²SCAN+rVV10", "starting_structure": "a calculated one from the Alexandria database"}, "values": {"net_doping_per_cm3": [1e+18, 1e+19, 1e+20, 1e+21], "seebeck_coefficient_microvolt_per_K": {"300 K": [521, 371, 177, 6], "600 K": [-140, 106, 220, 28], "900 K": [-112, -75, 169, 59]}, "seebeck_coefficient_with_scattering_by_density_of_states_microvolt_per_K": {"300 K": [356, 352, 165, 5], "600 K": [-277, -165, 202, 18], "900 K": [-190, -184, 40, 33]}, "seebeck_coefficient_by_axis_microvolt_per_K": {"best conducting": {"300 K": [531, 375, 181, 2], "600 K": [-110, 140, 222, 20], "900 K": [-92, -50, 177, 44]}, "second": {"300 K": [431, 336, 136, 75], "600 K": [-287, -150, 164, 137], "900 K": [-222, -215, 15, 180]}, "third": {"300 K": [556, 396, 218, 37], "600 K": [26, 305, 328, 101], "900 K": [null, 153, 359, 157]}}, "conductivity_over_relaxation_time_1e18_per_ohm_m_s": {"300 K": [0.031, 0.29, 2.8, 16], "600 K": [0.49, 0.46, 2.4, 15], "900 K": [1.8, 1.7, 2.4, 14]}, "conductivity_over_relaxation_time_by_axis_1e18_per_ohm_m_s": {"best conducting": {"300 K": [0.082, 0.78, 7.6, 45], "600 K": [1.2, 1.2, 6.6, 41], "900 K": [4.5, 4.2, 6.5, 37]}, "second": {"300 K": [0.0091, 0.082, 0.71, 1.8], "600 K": [0.26, 0.17, 0.46, 2.4], "900 K": [0.95, 0.82, 0.54, 3.0]}, "third": {"300 K": [0.00059, 0.0057, 0.056, 1.1], "600 K": [0.0096, 0.012, 0.082, 1.4], "900 K": [0.056, 0.058, 0.14, 1.7]}}, "undoped_seebeck_coefficient_microvolt_per_K": {"300 K": -303, "600 K": -164, "900 K": -116}, "undoped_seebeck_coefficient_with_scattering_by_density_of_states_microvolt_per_K": {"300 K": -525, "600 K": -280, "900 K": -190}, "undoped_seebeck_coefficient_by_axis_microvolt_per_K": {"best conducting": {"300 K": -263, "600 K": -136, "900 K": -96}, "second": {"300 K": -472, "600 K": -292, "900 K": -222}, "third": {"300 K": -194, "600 K": -14, "900 K": null}}, "undoped_conductivity_over_relaxation_time_1e18_per_ohm_m_s": {"300 K": 0.013, "600 K": 0.51, "900 K": 1.8}, "undoped_conductivity_over_relaxation_time_by_axis_1e18_per_ohm_m_s": {"best conducting": {"300 K": 0.031, "600 K": 1.2, "900 K": 4.5}, "second": {"300 K": 0.0075, "600 K": 0.28, "900 K": 0.96}, "third": {"300 K": 0.0002, "600 K": 0.0097, "900 K": 0.056}}, "undoped_carriers_of_each_sign_per_cm3": {"300 K": 1.1e+17, "600 K": 5e+18, "900 K": 2.2e+19}, "fermi_level_below_the_valence_band_top_eV": {"300 K": [-0.12, -0.06, 0.01, 0.22], "600 K": [-0.19, -0.15, -0.03, 0.21], "900 K": [-0.21, -0.19, -0.08, 0.2]}, "conductivity_mass_in_electron_masses": {"300 K": [0.97, 0.97, 1.0, 1.8], "600 K": [1.1, 1.2, 1.2, 1.9], "900 K": [1.3, 1.4, 1.4, 2.1]}, "seebeck_mass_in_electron_masses": {"300 K": [1.8, 1.8, 1.7, null], "600 K": [1.4, 1.4, 1.3, 0.47], "900 K": [1.1, 1.1, 1.1, 0.67]}, "highest_power_factor_over_relaxation_time_1e10_W_per_m_K2_s": {"300 K": 8.7, "600 K": 12, "900 K": 12}, "doping_at_that_power_factor_per_cm3": {"300 K": 1e+20, "600 K": 2e+20, "900 K": 3e+20}, "seebeck_coefficient_at_that_power_factor_microvolt_per_K": {"300 K": 171, "600 K": 177, "900 K": 151}, "gap_of_these_bands_eV": 0.31}, "ground_state": {"method": "r²SCAN+rVV10", "program": "dft", "energy_above_hull_meV_per_atom": 4, "magnetic_order": "none"}, "notes_on_the_results": {"notes": ["The undoped crystal's own electrons and holes change the coefficient by 10 μV/K or more up to 10¹⁸ per cm³ at 300 K, up to 10¹⁹ at 600 K and up to 10²⁰ at 900 K, and the second set's often at heavier doping and lower temperature too. Those values, of which some even have their sign reversed, hang on the gap, and on giving electrons and holes the same relaxation time. r²SCAN usually makes a gap too narrow. HSE06 gives these bands a gap of 0.54 eV.", "The bands have a gap of 0.31 eV, against a gap of 0.99 eV without spin–orbit coupling.", "Within 0.3 eV of their top, the valence bands have maxima at Γ (one valley).", "The sums count the calculated bands' states within 1.2 eV of the band edges, with BoltzTraP2's limit on the Fermi function's argument (fd._FD_XMAX) set to 60. For the second set, our script finds the mean squared velocity at each energy in bins of 0.005 meV, on up to eight randomly shifted k-meshes.", "BoltzTraP2 interpolated the bands from 803 k-points that symmetry leaves distinct, and misses further points near the edges by about 1 meV. The crystal's lattice planes lie up to 9.7 Å apart, so each k-point near a band edge was put on a line of 16 across the zone, at right angles to those planes. As a check, the sums were repeated with lines of half as many, and with a Fourier series that is smoother from one line to the next, each time with other random shifts. That changes the given tables of Seebeck coefficients and conductivities by 5% or less, with a coefficient's size taken as at least 86 μV/K and at most 500. Any that it changes by over 5%, or doesn't give, is null, as is an axis's coefficient wherever its conductivity is. So is any mass or power factor that rests on one, or itself changes by over 10%, or whose best doping isn't settled. A Seebeck mass is also null where the coefficient is under 10 μV/K in size.", "The values without an axis are for grains of all orientations side by side. In so low a symmetry the axes are the conductivity's principal ones, which are found anew at each doping and temperature. It can conduct under 5% as well along the second and along the third as it does at best, so the coefficient there is of little use, and a few carriers of the other sign can set it."]}, "run_times": {"this_property": ["r²SCAN single point, 2 runs (12 atoms): 13 s (30 k-points) and 23 s (100 k-points) on 4 vCPUs (AMD EPYC).", "r²SCAN single point with band energies (12 atoms, 30 k-points, bands at 69 k-points): 17 s on 16 vCPUs (AMD EPYC).", "r²SCAN single point with band energies, 3 runs (12 atoms, 30 k-points): from 16 s (bands at 11 k-points) to 16 s (bands at 10 k-points) on 4 vCPUs (AMD EPYC), summing to 48 s.", "r²SCAN+SOC single point with band energies, 4 runs (12 atoms, 30 k-points): from 13 s (bands at 15 k-points) to 99 s (bands at 151 k-points) on 16 vCPUs, summing to 3.1 min.", "r²SCAN+SOC single point with band energies, 3 runs (12 atoms, 30 k-points): from 3.3 min (bands at 184 k-points) to 7.5 min (bands at 185 k-points) on 16 vCPUs (Intel Xeon), summing to 15 min.", "BoltzTraP2, band interpolation and Boltzmann transport, 3 runs (12 atoms, 9 bands): from 19 s (425 irreducible k-points) to 29 s (803 irreducible k-points) on 4 vCPUs (AMD EPYC), summing to 67 s.", "BoltzTraP2, band interpolation and search for valleys (12 atoms, 9 bands, 255 irreducible k-points): 6 s on 4 vCPUs (Intel Xeon).", "Together these used 5.1 vCPU-hours."]}}